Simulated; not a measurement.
{"material": "ZrB₁₂ on Ga₂AsP(001)", "family": "metallic compounds on III–V and II–VI semiconductors", "design": {"semiconductor": "Ga2AsP", "face": "(001)", "contact": "ZrB12"}, "name": "ZrB₁₂ on Ga₂AsP(001)", "semiconductor": "Ga2AsP", "semiconductor_face": "(001)", "contact": "ZrB12", "contact_structure": "relaxed from COD 8100741", "contact_space_group": "Fm-3m", "spin": "none, so any magnetic order is left out", "terminating_element": null, "segregated_element": null, "method": "Periodic cells of alternating semiconductor and contact, each with two interfaces and its own orientation of the contact, which takes the strain. The learned potential PET-MAD chose each cell's endings and arrangement. Our DFT code then relaxed all but the semiconductor's middle in r²SCAN (PAW, 480 eV). A barrier joins r²SCAN's Fermi level to the bulk's HSE06 band edges through the electrostatic potential in that middle, with spin–orbit coupling in the valence edge. It and the interface energy are means of the cell's two interfaces. The interface energy is against the bulk semiconductor and the strained contact, whose strain energy is the learned potential's, at the chemical potentials given, which are in the middle of any range that is left free, and against the pure element for any added atoms. That with no reservoir has each cell at the potentials that favour it least, of those that the two crystals allow with the difference between the two mixed elements held as given. A relaxation has settled once its forces are under 0.12 eV/Å and the next step promises under 0.03 eV, or once they are under 0.35 eV/Å and two steps have gained under 0.03 eV.", "check_against_measurements": {"summary": "This method failed its comparison with measurements on such contacts. Against 47 published barriers of cleanly laid contacts on III–V crystals, nearly all pure metals and two on an antimony-covered face, it was 0.30 eV off (root mean square), and 0.19 eV too low on average. The difference between two contacts on one crystal was 0.22 eV off, which is worse than the 0.17 eV of predicting none, though the difference between two semiconductors under one metal did beat that. These compounds, the ordered alloys and interface energies are unchecked. So these values are this method's, and aren't known to be a real contact's.", "properties": {}}, "notes": ["arsenic's chemical potential is against its layers as r²SCAN relaxed them, which lie much further apart than in grey arsenic", "every interface is clean and at 0 K; the search lets the outer 3 to 4 Å of each crystal mix, which for a reactive metal can take up most or all of the contact, as that may be only 11 Å thick", "the search is short and can miss the lowest arrangement, and the barriers have no image lowering or band bending", "the k-mesh is shifted to leave out the zone's centre, so states at a band's very edge aren't sampled; a negative barrier means that the Fermi level lies in the band, and its size is rough", "VASP supplied the band edges' small steps from the k-mesh to the true extrema, and the spin–orbit shift", "the two mixed elements' chemical potentials differ as the energies of formation of GaAs and GaP do, or as nearly as the contact allows", "Ga₂AsP is an ordered crystal, which stands for the alloy with equal parts"], "caution": "Some of these results are doubtful; see the notes after them.", "electron_barrier_eV": 0.85, "hole_barrier_eV": 0.96, "hse06_band_gap_eV": 1.81, "interface_energy_J_per_m2": 1.5, "interface_energy_with_no_reservoir_J_per_m2": 1.99, "values_are": "means over the cells", "cells_without_a_result": 0, "barrier_standard_error_eV": 0.21, "barrier_standard_error_is": "from these cells' scatter", "chemical_potentials_against_the_elements_eV": {"Ga": -0.44, "As": -0.44, "P": -0.59, "Zr": -1.48, "B": -0.12}, "cells": [{"contact_face": "(111)", "contact_strains_percent": [6.3, 2.3], "area_angstrom2": 77.2, "formula": "As25B117Ga45P27Zr12", "electron_barrier_eV": 0.93, "hole_barrier_eV": 0.88, "interface_energy_J_per_m2": 1.67, "rough_electron_barriers_at_the_semiconductors_upper_and_lower_faces_from_the_field_in_its_middle_eV": [1.04, 0.82], "k_mesh": [6, 2, 1], "largest_force_eV_per_angstrom": 0.092, "relaxation_settled": true, "thickest_mixed_layer_angstrom": 0.0, "contact_atoms": 129, "contact_atoms_over_3.6_angstrom_from_the_semiconductors": 84, "structure_from_the_learned_potential": {"lattice_angstrom": [[3.93, 3.931, 0.0], [-11.791, 7.861, 0.0], [4.48, -3.755, 41.428]], "species": ["B", "B", "B", "B", "B", "B", "B", "B", "B", "B", "B", "B", "B", "B", "B", "B", "B", "B", "B", "B", "B", "B", "B", "B", "B", "B", "B", "Zr", "Zr", "Zr", "P", "P", "P", "P", "P", "P", "Ga", "Ga", "Ga", "Ga", "Ga", "As", "As", "As", "As", "As", "Ga", "Ga", "Ga", "Ga", "Ga", "P", "P", "P", "P", "P", "Ga", "Ga", "Ga", "Ga", "Ga", "As", "As", "As", "As", "As", "Ga", "Ga", "Ga", "Ga", "Ga", "P", "P", "P", "P", "P", "Ga", "Ga", "Ga", "Ga", "Ga", "As", "As", "As", "As", "As", "Ga", "Ga", "Ga", "Ga", "Ga", "P", "P", "P", "P", "P", "Ga", "Ga", "Ga", "Ga", "Ga", "As", "As", "As", "As", "As", "Ga", "Ga", "Ga", "Ga", "Ga", "P", "P", "P", "P", "P", "Ga", "Ga", "Ga", "Ga", "Ga", "As", "As", "As", "As", "As", "P", "B", "B", "B", "B", "B", "B", "B", "B", "B", "Zr", "Zr", "Zr", "B", "B", "B", "B", "B", "B", "B", "B", "B", "B", "B", "B", "B", "B", "B", "B", "B", "B", "B", "B", "B", "B", "B", "B", "B", "B", "B", "B", "B", "B", "B", "B", "B", "B", "B", "B", "Zr", "Zr", "Zr", "B", "B", "B", "B", "B", "B", "B", "B", "B", "B", "B", "B", "B", "B", "B", "B", "B", "B", "B", "B", "B", "B", "B", "B", "B", "B", "B", "B", "B", "B", "B", "B", "B", "B", "B", "B", "Zr", "Zr", "Zr", "B", "B", "B", "B", "B", "B", "B", "B", "B"], "cartesian_positions_angstrom": [[-4.787, 7.016, -15.98], [-2.418, 4.789, -15.928], [-6.442, 7.479, -15.967], [-9.504, 6.59, -15.917], [-1.98, 3.126, -15.933], [-0.179, 2.73, -15.932], [1.059, 4.014, -15.904], [-9.912, 8.405, -15.888], [-7.762, 6.071, -15.866], [0.185, 0.976, -15.883], [2.806, 3.582, -15.866], [-8.594, 9.751, -15.838], [-6.835, 9.288, -15.819], [0.537, 5.785, -15.822], [-5.559, 3.981, -15.763], [-4.272, 5.268, -15.779], [-1.18, 6.159, -15.771], [-3.388, 8.244, -15.731], [-3.957, 6.779, -14.548], [-8.482, 6.907, -14.495], [-0.584, 1.798, -14.49], [-7.135, 8.157, -14.434], [-8.872, 8.685, -14.414], [2.084, 4.416, -14.398], [-3.102, 5.304, -14.388], [-2.337, 2.259, -14.388], [-2.218, 6.99, -14.313], [-0.547, 4.31, -14.102], [-6.09, 5.844, -14.087], [-7.217, 11.166, -14.092], [-2.84, 3.782, -13.128], [-8.942, 6.178, -12.789], [-6.055, 8.13, -12.701], [-9.662, 9.102, -12.674], [1.961, 3.47, -12.662], [-2.071, 7.727, -12.478], [-0.172, 3.916, -11.368], [0.021, 0.058, -11.29], [-3.974, 7.792, -11.142], [-7.908, 8.028, -11.149], [-4.09, 3.821, -11.138], [-0.033, 2.003, -9.835], [-7.831, 5.931, -9.741], [0.026, 5.796, -9.77], [-3.983, 5.816, -9.741], [-7.797, 9.952, -9.693], [1.959, 2.001, -8.348], [-1.961, 5.862, -8.336], [-1.956, 1.947, -8.311], [-5.839, 9.855, -8.261], [-5.915, 5.864, -8.254], [-9.821, 7.902, -6.964], [-5.899, 3.887, -6.957], [-5.891, 7.861, -6.956], [1.958, 3.93, -6.961], [-1.967, 3.915, -6.971], [-7.861, 7.862, -5.61], [-3.93, 3.931, -5.61], [-3.93, 7.862, -5.61], [0.0, 0.0, -5.61], [0.0, 3.931, -5.61], [-7.861, 9.827, -4.171], [-3.93, 5.896, -4.171], [-7.861, 5.896, -4.171], [0.0, 1.965, -4.171], [0.0, 5.896, -4.171], [-9.826, 9.827, -2.731], [-5.896, 5.896, -2.731], [-5.896, 9.827, -2.731], [-1.965, 1.965, -2.731], [-1.965, 5.896, -2.731], [-9.826, 7.862, -1.39], [-5.896, 3.931, -1.39], [-5.896, 7.862, -1.39], [1.965, 3.931, -1.39], [-1.965, 3.931, -1.39], [-7.861, 7.862, -0.048], [-3.93, 3.931, -0.048], [-3.93, 7.862, -0.048], [0.0, 0.0, -0.048], [0.0, 3.931, -0.048], [-7.861, 9.827, 1.39], [-3.93, 5.896, 1.39], [-7.861, 5.896, 1.39], [0.0, 1.965, 1.39], [0.0, 5.896, 1.39], [-9.826, 9.827, 2.83], [-5.896, 5.896, 2.83], [-5.896, 9.827, 2.83], [-1.965, 1.965, 2.83], [-1.965, 5.896, 2.83], [-9.826, 7.862, 4.172], [-5.896, 3.931, 4.172], [-5.896, 7.862, 4.172], [1.965, 3.931, 4.172], [-1.965, 3.931, 4.172], [-7.861, 7.862, 5.513], [-3.93, 3.931, 5.513], [-3.93, 7.862, 5.513], [0.0, 0.0, 5.513], [0.0, 3.931, 5.513], [-7.86, 9.844, 6.967], [-3.962, 5.876, 6.942], [-7.89, 5.91, 6.931], [0.017, 1.963, 6.986], [0.05, 5.885, 6.957], [-1.957, 5.814, 8.303], [-5.952, 5.888, 8.363], [-5.891, 9.897, 8.394], [1.99, 1.984, 8.428], [-1.932, 1.975, 8.453], [-2.084, 7.76, 9.586], [-5.956, 7.917, 9.676], [-1.917, 3.955, 9.79], [2.024, 3.921, 9.825], [-9.759, 7.908, 9.834], [-4.051, 3.94, 10.861], [-4.022, 7.792, 11.008], [0.071, 0.078, 11.162], [-7.781, 7.946, 11.204], [0.104, 3.897, 11.237], [-7.299, 5.804, 12.342], [-4.758, 5.75, 12.365], [0.003, 6.066, 12.467], [-0.072, 1.946, 12.718], [-7.513, 9.992, 12.789], [-2.232, 5.758, 12.904], [-5.894, 9.944, 14.202], [-8.997, 10.653, 14.211], [-7.981, 5.684, 14.222], [-4.351, 4.829, 14.249], [-3.745, 3.158, 14.274], [-2.547, 4.501, 14.29], [1.289, 1.848, 14.292], [1.362, 3.565, 14.513], [-5.229, 8.455, 14.6], [-2.657, 7.099, 15.213], [-1.44, 1.969, 15.228], [-7.939, 8.524, 15.25], [-6.926, 5.996, 15.56], [-10.785, 8.607, 15.575], [0.308, 4.316, 15.594], [-5.114, 5.507, 15.592], [-6.387, 10.77, 15.593], [-0.187, 6.071, 15.615], [-1.484, 4.68, 15.619], [-5.565, 7.23, 15.619], [-8.154, 11.197, 15.62], [-0.101, 3.224, 17.048], [-4.027, 5.841, 17.052], [-7.138, 4.951, 17.048], [-9.279, 7.151, 17.058], [-9.718, 8.925, 17.049], [-4.47, 7.608, 17.063], [0.305, 1.519, 17.067], [-2.307, 5.425, 17.077], [-0.983, 6.751, 17.085], [-5.346, 4.513, 17.081], [2.929, 4.109, 17.096], [-7.581, 6.725, 17.08], [-1.862, 3.664, 17.095], [-6.677, 9.757, 17.085], [-6.255, 8.054, 17.084], [-8.449, 10.184, 17.079], [-3.128, 2.398, 17.104], [1.251, 4.537, 17.113], [-7.418, 10.529, 18.516], [-6.12, 5.266, 18.514], [-0.817, 3.958, 18.532], [-10.013, 7.904, 18.513], [-4.776, 6.561, 18.516], [0.483, 5.286, 18.547], [0.037, 0.514, 18.53], [-6.538, 7.036, 18.526], [-1.287, 5.723, 18.538], [-4.97, 9.334, 19.16], [-3.577, 4.135, 19.144], [1.477, 2.641, 19.134], [-7.709, 9.546, 19.87], [-2.487, 8.206, 19.867], [-1.132, 2.962, 19.886], [-9.003, 8.22, 19.858], [-3.783, 6.877, 19.868], [1.476, 5.581, 19.896], [-7.235, 7.783, 19.866], [-2.021, 6.438, 19.879], [-0.691, 1.21, 19.883], [-9.303, 7.189, 21.29], [-4.093, 5.852, 21.321], [1.152, 4.537, 21.343], [-6.629, 9.864, 21.286], [-5.351, 4.592, 21.296], [-0.11, 3.284, 21.349], [-7.53, 6.737, 21.31], [-2.31, 5.402, 21.331], [2.962, 4.136, 21.376], [-6.217, 8.076, 21.317], [-0.993, 6.74, 21.324], [0.347, 1.519, 21.294], [-8.404, 10.303, 21.358], [-7.128, 5.036, 21.33], [-1.894, 3.706, 21.334], [-9.748, 8.974, 21.299], [-4.534, 7.644, 21.3], [-3.23, 2.389, 21.32], [-8.258, 7.519, 22.735], [-3.047, 6.154, 22.776], [2.14, 4.84, 22.819], [-6.982, 8.888, 22.746], [-1.775, 7.513, 22.744], [-0.442, 2.169, 22.751], [-8.761, 9.25, 22.772], [-3.547, 7.9, 22.757], [-2.227, 2.654, 22.768], [-5.788, 6.428, 23.5], [-0.488, 5.21, 23.451], [-10.799, 7.756, 23.35], [-8.542, 6.504, 24.063], [-3.358, 5.165, 24.145], [1.829, 3.84, 24.173], [-5.991, 9.22, 24.108], [-4.714, 3.885, 24.084], [0.552, 2.47, 24.096], [-4.246, 8.662, 24.087], [-3.013, 3.342, 24.09], [-9.494, 9.952, 24.128]]}, "structure_relaxed_in_r2scan": {"lattice_angstrom": [[3.93, 3.931, 0.0], [-11.791, 7.861, 0.0], [4.496, -3.804, 41.44]], "species": ["B", "B", "B", "B", "B", "B", "B", "B", "B", "B", "B", "B", "B", "B", "B", "B", "B", "B", "B", "B", "B", "B", "B", "B", "B", "B", "B", "Zr", "Zr", "Zr", "P", "P", "P", "P", "P", "P", "Ga", "Ga", "Ga", "Ga", "Ga", "As", "As", "As", "As", "As", "Ga", "Ga", "Ga", "Ga", "Ga", "P", "P", "P", "P", "P", "Ga", "Ga", "Ga", "Ga", "Ga", "As", "As", "As", "As", "As", "Ga", "Ga", "Ga", "Ga", "Ga", "P", "P", "P", "P", "P", "Ga", "Ga", "Ga", "Ga", "Ga", "As", "As", "As", "As", "As", "Ga", "Ga", "Ga", "Ga", "Ga", "P", "P", "P", "P", "P", "Ga", "Ga", "Ga", "Ga", "Ga", "As", "As", "As", "As", "As", "Ga", "Ga", "Ga", "Ga", "Ga", "P", "P", "P", "P", "P", "Ga", "Ga", "Ga", "Ga", "Ga", "As", "As", "As", "As", "As", "P", "B", "B", "B", "B", "B", "B", "B", "B", "B", "Zr", "Zr", "Zr", "B", "B", "B", "B", "B", "B", "B", "B", "B", "B", "B", "B", "B", "B", "B", "B", "B", "B", "B", "B", "B", "B", "B", "B", "B", "B", "B", "B", "B", "B", "B", "B", "B", "B", "B", "B", "Zr", "Zr", "Zr", "B", "B", "B", "B", "B", "B", "B", "B", "B", "B", "B", "B", "B", "B", "B", "B", "B", "B", "B", "B", "B", "B", "B", "B", "B", "B", "B", "B", "B", "B", "B", "B", "B", "B", "B", "B", "Zr", "Zr", "Zr", "B", "B", "B", "B", "B", "B", "B", "B", "B"], "cartesian_positions_angstrom": [[-4.77, 7.032, -15.992], [-2.397, 4.817, -15.935], [-6.432, 7.466, -15.978], [-9.502, 6.584, -15.924], [-1.975, 3.16, -15.949], [-0.184, 2.74, -15.926], [1.052, 4.016, -15.913], [-9.891, 8.423, -15.917], [-7.746, 6.056, -15.899], [0.215, 1.001, -15.905], [2.818, 3.607, -15.869], [-8.586, 9.768, -15.86], [-6.845, 9.285, -15.826], [0.571, 5.8, -15.848], [-5.529, 4.013, -15.794], [-4.243, 5.301, -15.804], [-1.14, 6.18, -15.793], [-3.379, 8.26, -15.788], [-3.942, 6.85, -14.535], [-8.458, 6.911, -14.504], [-0.498, 1.771, -14.46], [-7.103, 8.124, -14.446], [-8.822, 8.719, -14.445], [2.08, 4.445, -14.407], [-3.11, 5.329, -14.405], [-2.263, 2.292, -14.406], [-2.199, 7.023, -14.337], [-0.534, 4.326, -14.112], [-6.049, 5.85, -14.103], [-7.269, 11.257, -14.049], [-2.861, 3.767, -13.186], [-8.897, 6.207, -12.789], [-6.048, 8.205, -12.739], [-9.601, 9.17, -12.733], [1.967, 3.525, -12.673], [-2.052, 7.713, -12.494], [-0.175, 3.941, -11.343], [0.03, 0.018, -11.254], [-3.957, 7.809, -11.155], [-7.894, 8.11, -11.195], [-4.061, 3.823, -11.16], [-0.021, 2.004, -9.837], [-7.851, 5.976, -9.759], [0.023, 5.816, -9.747], [-3.973, 5.824, -9.744], [-7.831, 9.95, -9.636], [1.932, 1.995, -8.308], [-1.963, 5.872, -8.316], [-1.946, 1.954, -8.307], [-5.844, 9.855, -8.252], [-5.922, 5.863, -8.269], [-9.824, 7.894, -6.942], [-5.901, 3.898, -6.953], [-5.888, 7.856, -6.955], [1.958, 3.94, -6.95], [-1.964, 3.919, -6.96], [-7.861, 7.862, -5.61], [-3.93, 3.931, -5.61], [-3.93, 7.862, -5.61], [0.0, 0.0, -5.61], [0.0, 3.931, -5.61], [-7.861, 9.827, -4.171], [-3.93, 5.896, -4.171], [-7.861, 5.896, -4.171], [0.0, 1.965, -4.171], [0.0, 5.896, -4.171], [-9.826, 9.827, -2.731], [-5.896, 5.896, -2.731], [-5.896, 9.827, -2.731], [-1.965, 1.965, -2.731], [-1.965, 5.896, -2.731], [-9.826, 7.862, -1.39], [-5.896, 3.931, -1.39], [-5.896, 7.862, -1.39], [1.965, 3.931, -1.39], [-1.965, 3.931, -1.39], [-7.861, 7.862, -0.048], [-3.93, 3.931, -0.048], [-3.93, 7.862, -0.048], [0.0, 0.0, -0.048], [0.0, 3.931, -0.048], [-7.861, 9.827, 1.39], [-3.93, 5.896, 1.39], [-7.861, 5.896, 1.39], [0.0, 1.965, 1.39], [0.0, 5.896, 1.39], [-9.826, 9.827, 2.83], [-5.896, 5.896, 2.83], [-5.896, 9.827, 2.83], [-1.965, 1.965, 2.83], [-1.965, 5.896, 2.83], [-9.826, 7.862, 4.172], [-5.896, 3.931, 4.172], [-5.896, 7.862, 4.172], [1.965, 3.931, 4.172], [-1.965, 3.931, 4.172], [-7.861, 7.862, 5.513], [-3.93, 3.931, 5.513], [-3.93, 7.862, 5.513], [0.0, 0.0, 5.513], [0.0, 3.931, 5.513], [-7.852, 9.844, 6.956], [-3.965, 5.876, 6.941], [-7.886, 5.908, 6.926], [0.016, 1.965, 6.974], [0.047, 5.889, 6.951], [-1.958, 5.814, 8.306], [-5.954, 5.885, 8.374], [-5.886, 9.897, 8.397], [1.993, 1.985, 8.416], [-1.933, 1.971, 8.451], [-2.089, 7.757, 9.584], [-5.949, 7.915, 9.669], [-1.916, 3.955, 9.778], [2.019, 3.914, 9.802], [-9.755, 7.915, 9.812], [-4.048, 3.943, 10.855], [-4.026, 7.792, 11.016], [0.08, 0.085, 11.128], [-7.782, 7.957, 11.189], [0.106, 3.89, 11.224], [-7.306, 5.818, 12.328], [-4.758, 5.757, 12.355], [0.018, 6.055, 12.437], [-0.092, 1.94, 12.688], [-7.502, 9.999, 12.756], [-2.227, 5.725, 12.857], [-5.897, 9.907, 14.212], [-9.008, 10.595, 14.208], [-7.973, 5.68, 14.23], [-4.345, 4.778, 14.252], [-3.751, 3.116, 14.271], [-2.517, 4.502, 14.285], [1.25, 1.804, 14.297], [1.354, 3.529, 14.508], [-5.207, 8.406, 14.552], [-2.611, 7.033, 15.193], [-1.397, 1.92, 15.21], [-7.933, 8.503, 15.239], [-6.898, 5.969, 15.556], [-10.806, 8.567, 15.58], [0.307, 4.261, 15.593], [-5.094, 5.456, 15.59], [-6.387, 10.734, 15.595], [-0.168, 6.021, 15.608], [-1.482, 4.65, 15.62], [-5.54, 7.191, 15.606], [-8.143, 11.125, 15.613], [-0.074, 3.188, 17.066], [-4.011, 5.791, 17.056], [-7.113, 4.912, 17.029], [-9.259, 7.106, 17.039], [-9.711, 8.874, 17.044], [-4.443, 7.554, 17.045], [0.325, 1.485, 17.085], [-2.294, 5.376, 17.087], [-0.969, 6.698, 17.077], [-5.329, 4.462, 17.072], [2.953, 4.083, 17.058], [-7.558, 6.686, 17.062], [-1.839, 3.623, 17.089], [-6.658, 9.71, 17.089], [-6.238, 8.008, 17.08], [-8.433, 10.141, 17.084], [-3.11, 2.355, 17.094], [1.27, 4.509, 17.094], [-7.407, 10.467, 18.53], [-6.092, 5.219, 18.508], [-0.799, 3.91, 18.542], [-9.996, 7.849, 18.507], [-4.749, 6.528, 18.513], [0.501, 5.244, 18.543], [0.039, 0.451, 18.526], [-6.52, 6.989, 18.52], [-1.274, 5.674, 18.543], [-4.963, 9.329, 19.05], [-3.607, 4.089, 19.036], [1.624, 2.718, 19.027], [-7.693, 9.48, 19.88], [-2.46, 8.161, 19.864], [-1.115, 2.911, 19.892], [-8.992, 8.163, 19.854], [-3.759, 6.846, 19.863], [1.497, 5.53, 19.893], [-7.236, 7.716, 19.868], [-2.003, 6.397, 19.881], [-0.686, 1.151, 19.876], [-9.291, 7.133, 21.285], [-4.061, 5.817, 21.307], [1.175, 4.52, 21.353], [-6.623, 9.807, 21.291], [-5.332, 4.55, 21.284], [-0.098, 3.25, 21.351], [-7.513, 6.69, 21.313], [-2.28, 5.377, 21.341], [2.973, 4.088, 21.349], [-6.204, 8.023, 21.307], [-0.97, 6.711, 21.307], [0.363, 1.483, 21.279], [-8.394, 10.254, 21.344], [-7.097, 4.987, 21.338], [-1.87, 3.676, 21.331], [-9.726, 8.926, 21.306], [-4.51, 7.61, 21.287], [-3.205, 2.371, 21.302], [-8.261, 7.475, 22.727], [-3.045, 6.123, 22.771], [2.201, 4.804, 22.801], [-6.961, 8.806, 22.744], [-1.764, 7.478, 22.733], [-0.412, 2.151, 22.746], [-8.714, 9.222, 22.763], [-3.527, 7.869, 22.752], [-2.198, 2.618, 22.755], [-5.802, 6.35, 23.642], [-0.528, 5.017, 23.598], [-11.042, 7.561, 23.588], [-8.535, 6.467, 24.059], [-3.379, 5.134, 24.135], [1.889, 3.804, 24.146], [-5.974, 9.15, 24.095], [-4.703, 3.828, 24.076], [0.58, 2.442, 24.085], [-4.217, 8.632, 24.084], [-2.981, 3.312, 24.085], [-9.443, 9.926, 24.118]]}}, {"contact_face": "(311)", "contact_strains_percent": [6.3, -3.8], "area_angstrom2": 46.3, "formula": "As15B67Ga27P15Zr6", "electron_barrier_eV": 1.17, "hole_barrier_eV": 0.64, "interface_energy_J_per_m2": 1.52, "rough_electron_barriers_at_the_semiconductors_upper_and_lower_faces_from_the_field_in_its_middle_eV": [0.79, 1.55], "k_mesh": [6, 4, 1], "largest_force_eV_per_angstrom": 0.114, "relaxation_settled": true, "thickest_mixed_layer_angstrom": 0.0, "contact_atoms": 73, "contact_atoms_over_3.6_angstrom_from_the_semiconductors": 46, "structure_from_the_learned_potential": {"lattice_angstrom": [[3.93, 3.931, 0.0], [-7.861, 3.931, 0.0], [3.971, -1.137, 39.667]], "species": ["B", "B", "Zr", "B", "B", "B", "B", "B", "B", "B", "B", "B", "B", "B", "B", "B", "B", "Zr", "B", "B", "B", "B", "B", "P", "P", "P", "Ga", "Ga", "Ga", "As", "As", "As", "Ga", "Ga", "Ga", "P", "P", "P", "Ga", "Ga", "Ga", "As", "As", "As", "Ga", "Ga", "Ga", "P", "P", "P", "Ga", "Ga", "Ga", "As", "As", "As", "Ga", "Ga", "Ga", "P", "P", "P", "Ga", "Ga", "Ga", "As", "As", "As", "Ga", "Ga", "Ga", "P", "P", "P", "Ga", "Ga", "Ga", "As", "As", "As", "B", "B", "B", "B", "Zr", "B", "B", "B", "B", "B", "B", "B", "B", "B", "B", "B", "B", "Zr", "B", "B", "B", "B", "B", "B", "B", "B", "B", "B", "B", "Zr", "B", "B", "B", "B", "B", "B", "B", "B", "B", "B", "B", "B", "Zr", "B", "B", "B", "B", "B", "B", "B"], "cartesian_positions_angstrom": [[-4.622, 6.865, -17.066], [-1.982, 5.726, -17.017], [-0.883, 2.018, -16.833], [0.905, 4.423, -16.902], [-4.609, 3.041, -16.838], [-6.111, 5.617, -16.812], [-3.539, 5.794, -16.321], [-0.737, 4.686, -16.339], [-3.345, 2.05, -16.175], [-4.954, 4.509, -16.003], [1.913, 3.316, -16.036], [-6.682, 4.514, -15.453], [-4.025, 7.21, -15.435], [-1.314, 3.947, -14.979], [0.947, 2.194, -14.917], [-2.454, 2.629, -14.796], [-3.998, 5.414, -14.678], [-1.502, 6.364, -14.633], [-0.632, 2.578, -14.349], [2.462, 2.905, -14.282], [-5.689, 5.057, -14.126], [-2.713, 4.321, -14.082], [-1.782, 1.944, -13.288], [2.083, 4.058, -12.686], [-5.843, 3.946, -12.5], [-2.098, 3.642, -12.334], [0.04, 3.926, -11.301], [0.009, 0.02, -11.236], [-3.989, 3.923, -11.02], [0.017, 1.982, -9.783], [-3.923, 5.948, -9.717], [-0.019, 5.829, -9.716], [-1.954, 1.966, -8.336], [1.958, 1.983, -8.313], [-1.969, 5.875, -8.28], [-5.892, 3.936, -6.957], [1.968, 3.94, -6.954], [-1.972, 3.912, -6.945], [-3.93, 3.931, -5.61], [0.0, 0.0, -5.61], [0.0, 3.931, -5.61], [-3.93, 5.896, -4.171], [0.0, 1.965, -4.171], [0.0, 5.896, -4.171], [-5.896, 5.896, -2.731], [-1.965, 1.965, -2.731], [-1.965, 5.896, -2.731], [-5.896, 3.931, -1.39], [1.965, 3.931, -1.39], [-1.965, 3.931, -1.39], [-3.93, 3.931, -0.048], [0.0, 0.0, -0.048], [0.0, 3.931, -0.048], [-3.93, 5.896, 1.39], [0.0, 1.965, 1.39], [0.0, 5.896, 1.39], [-5.896, 5.896, 2.83], [-1.965, 1.965, 2.83], [-1.965, 5.896, 2.83], [-5.896, 3.931, 4.172], [1.965, 3.931, 4.172], [-1.965, 3.931, 4.172], [-3.93, 3.931, 5.513], [0.0, 0.0, 5.513], [0.0, 3.931, 5.513], [-3.948, 5.887, 6.951], [0.017, 1.965, 6.949], [-0.004, 5.905, 6.973], [-1.935, 2.0, 8.37], [-2.0, 5.881, 8.38], [-5.896, 5.876, 8.405], [1.987, 3.964, 9.708], [-5.933, 3.888, 9.747], [-1.919, 3.936, 9.771], [-3.936, 3.79, 11.015], [0.099, 4.125, 11.086], [3.888, 3.92, 11.119], [-4.246, 5.741, 12.293], [-0.13, 2.161, 12.553], [-3.725, 2.022, 12.747], [-1.899, 2.632, 13.752], [-3.135, 5.568, 13.978], [-0.093, 0.339, 14.046], [-1.354, 5.853, 14.175], [-5.899, 5.728, 14.44], [-2.097, 4.256, 14.483], [-2.726, 7.175, 14.541], [2.261, 4.58, 14.582], [-0.525, 1.89, 14.664], [-3.634, 4.517, 15.285], [-4.959, 3.319, 15.303], [-3.752, 6.248, 15.781], [-1.11, 5.12, 15.876], [1.536, 3.837, 15.922], [0.236, 2.535, 16.038], [-6.391, 3.719, 16.17], [2.621, 2.638, 16.618], [-2.364, 2.58, 16.603], [-0.005, 4.15, 16.693], [-2.686, 5.226, 16.772], [1.323, 1.351, 16.79], [-1.376, 6.55, 16.889], [2.469, 4.216, 17.476], [-0.242, 1.602, 17.513], [-4.428, 3.126, 18.257], [0.861, 4.532, 18.224], [-3.106, 4.457, 18.225], [-5.639, 5.802, 18.222], [-0.476, 3.228, 18.208], [-3.063, 7.373, 18.709], [-3.267, 2.08, 19.006], [-4.655, 4.733, 18.974], [1.967, 3.425, 19.002], [-1.971, 3.386, 18.972], [0.645, 2.126, 18.996], [-2.22, 4.922, 19.78], [-0.966, 6.196, 19.748], [2.799, 3.918, 20.416], [-3.814, 5.235, 20.473], [0.164, 1.289, 20.414], [-2.447, 2.584, 20.5], [-5.102, 3.902, 20.46], [0.24, 4.108, 20.715], [-3.978, 6.723, 21.265], [-1.386, 1.569, 21.218], [-2.841, 4.085, 21.326], [-6.591, 4.116, 21.213], [-4.078, 2.718, 21.237], [0.93, 1.821, 21.924], [2.244, 3.052, 21.886]]}, "structure_relaxed_in_r2scan": {"lattice_angstrom": [[3.93, 3.931, 0.0], [-7.861, 3.931, 0.0], [4.062, -1.196, 39.672]], "species": ["B", "B", "Zr", "B", "B", "B", "B", "B", "B", "B", "B", "B", "B", "B", "B", "B", "B", "Zr", "B", "B", "B", "B", "B", "P", "P", "P", "Ga", "Ga", "Ga", "As", "As", "As", "Ga", "Ga", "Ga", "P", "P", "P", "Ga", "Ga", "Ga", "As", "As", "As", "Ga", "Ga", "Ga", "P", "P", "P", "Ga", "Ga", "Ga", "As", "As", "As", "Ga", "Ga", "Ga", "P", "P", "P", "Ga", "Ga", "Ga", "As", "As", "As", "Ga", "Ga", "Ga", "P", "P", "P", "Ga", "Ga", "Ga", "As", "As", "As", "B", "B", "B", "B", "Zr", "B", "B", "B", "B", "B", "B", "B", "B", "B", "B", "B", "B", "Zr", "B", "B", "B", "B", "B", "B", "B", "B", "B", "B", "B", "Zr", "B", "B", "B", "B", "B", "B", "B", "B", "B", "B", "B", "B", "Zr", "B", "B", "B", "B", "B", "B", "B"], "cartesian_positions_angstrom": [[-4.652, 6.857, -17.061], [-2.011, 5.721, -16.995], [-0.902, 1.897, -16.812], [0.879, 4.43, -16.897], [-4.634, 3.042, -16.812], [-6.11, 5.64, -16.824], [-3.562, 5.804, -16.29], [-0.764, 4.652, -16.361], [-3.382, 2.036, -16.142], [-4.968, 4.523, -15.967], [1.905, 3.344, -16.022], [-6.701, 4.559, -15.474], [-4.069, 7.256, -15.445], [-1.347, 3.931, -14.978], [0.924, 2.224, -14.85], [-2.527, 2.632, -14.745], [-4.01, 5.446, -14.659], [-1.434, 6.31, -14.569], [-0.66, 2.599, -14.309], [2.455, 2.925, -14.267], [-5.696, 5.071, -14.122], [-2.742, 4.337, -14.059], [-1.828, 1.955, -13.262], [2.082, 4.069, -12.665], [-5.839, 3.952, -12.503], [-2.103, 3.653, -12.314], [0.042, 3.934, -11.286], [0.017, 0.021, -11.227], [-3.998, 3.934, -11.007], [0.014, 1.987, -9.777], [-3.921, 5.956, -9.704], [-0.021, 5.836, -9.702], [-1.955, 1.969, -8.318], [1.955, 1.988, -8.301], [-1.968, 5.874, -8.262], [-5.89, 3.94, -6.954], [1.965, 3.943, -6.947], [-1.971, 3.913, -6.936], [-3.93, 3.931, -5.61], [0.0, 0.0, -5.61], [0.0, 3.931, -5.61], [-3.93, 5.896, -4.171], [0.0, 1.965, -4.171], [0.0, 5.896, -4.171], [-5.896, 5.896, -2.731], [-1.965, 1.965, -2.731], [-1.965, 5.896, -2.731], [-5.896, 3.931, -1.39], [1.965, 3.931, -1.39], [-1.965, 3.931, -1.39], [-3.93, 3.931, -0.048], [0.0, 0.0, -0.048], [0.0, 3.931, -0.048], [-3.93, 5.896, 1.39], [0.0, 1.965, 1.39], [0.0, 5.896, 1.39], [-5.896, 5.896, 2.83], [-1.965, 1.965, 2.83], [-1.965, 5.896, 2.83], [-5.896, 3.931, 4.172], [1.965, 3.931, 4.172], [-1.965, 3.931, 4.172], [-3.93, 3.931, 5.513], [0.0, 0.0, 5.513], [0.0, 3.931, 5.513], [-3.947, 5.888, 6.946], [0.016, 1.965, 6.946], [-0.003, 5.904, 6.973], [-1.932, 1.991, 8.377], [-2.002, 5.883, 8.381], [-5.897, 5.883, 8.403], [1.994, 3.956, 9.718], [-5.938, 3.902, 9.737], [-1.922, 3.934, 9.761], [-3.943, 3.789, 11.004], [0.091, 4.092, 11.086], [3.899, 3.917, 11.137], [-4.205, 5.736, 12.294], [-0.124, 2.147, 12.552], [-3.722, 2.016, 12.71], [-1.904, 2.499, 13.777], [-3.083, 5.497, 13.972], [-0.051, 0.29, 14.151], [-1.32, 5.78, 14.16], [-5.882, 5.734, 14.426], [-2.055, 4.174, 14.494], [-2.689, 7.099, 14.561], [2.275, 4.573, 14.621], [-0.464, 1.812, 14.772], [-3.59, 4.447, 15.311], [-4.886, 3.191, 15.361], [-3.694, 6.171, 15.797], [-0.974, 5.172, 15.86], [1.6, 3.773, 15.958], [0.262, 2.501, 16.099], [-6.349, 3.66, 16.17], [2.676, 2.561, 16.619], [-2.329, 2.375, 16.54], [0.07, 4.127, 16.702], [-2.604, 5.098, 16.743], [1.384, 1.282, 16.814], [-1.377, 6.477, 16.941], [2.506, 4.112, 17.525], [-0.188, 1.49, 17.552], [-4.432, 3.075, 18.31], [0.888, 4.462, 18.257], [-3.03, 4.327, 18.184], [-5.55, 5.776, 18.231], [-0.423, 3.131, 18.188], [-3.19, 7.186, 18.733], [-3.222, 2.014, 19.009], [-4.529, 4.733, 18.981], [1.973, 3.347, 19.046], [-1.908, 3.286, 18.958], [0.697, 2.015, 19.006], [-2.194, 4.825, 19.775], [-0.908, 6.1, 19.768], [2.806, 3.845, 20.454], [-3.767, 5.168, 20.524], [0.21, 1.18, 20.419], [-2.35, 2.545, 20.507], [-5.047, 3.816, 20.437], [0.164, 3.904, 20.738], [-3.937, 6.659, 21.308], [-1.307, 1.521, 21.249], [-2.767, 4.021, 21.343], [-6.524, 4.016, 21.198], [-4.001, 2.636, 21.236], [0.993, 1.707, 21.947], [2.273, 2.98, 21.909]]}}, {"contact_face": "(100)", "contact_strains_percent": [6.3, 6.3], "area_angstrom2": 61.8, "formula": "As20B104Ga36P20Zr10", "electron_barrier_eV": 0.45, "hole_barrier_eV": 1.35, "interface_energy_J_per_m2": 1.3, "k_mesh": [4, 4, 1], "largest_force_eV_per_angstrom": 0.108, "relaxation_settled": true, "thickest_mixed_layer_angstrom": 0.0, "contact_atoms": 114, "contact_atoms_over_3.6_angstrom_from_the_semiconductors": 78, "structure_from_the_learned_potential": {"lattice_angstrom": [[7.861, 0.0, 0.0], [0.0, 7.861, 0.0], [-0.016, 0.006, 42.605]], "species": ["B", "B", "B", "B", "B", "B", "B", "B", "B", "B", "B", "B", "B", "B", "B", "B", "Zr", "Zr", "B", "B", "B", "B", "B", "B", "B", "B", "P", "P", "P", "P", "Ga", "Ga", "Ga", "Ga", "As", "As", "As", "As", "Ga", "Ga", "Ga", "Ga", "P", "P", "P", "P", "Ga", "Ga", "Ga", "Ga", "As", "As", "As", "As", "Ga", "Ga", "Ga", "Ga", "P", "P", "P", "P", "Ga", "Ga", "Ga", "Ga", "As", "As", "As", "As", "Ga", "Ga", "Ga", "Ga", "P", "P", "P", "P", "Ga", "Ga", "Ga", "Ga", "As", "As", "As", "As", "Ga", "Ga", "Ga", "Ga", "P", "P", "P", "P", "Ga", "Ga", "Ga", "Ga", "As", "As", "As", "As", "B", "B", "B", "B", "B", "B", "B", "B", "Zr", "Zr", "B", "B", "B", "B", "B", "B", "B", "B", "B", "B", "B", "B", "B", "B", "B", "B", "B", "B", "B", "B", "B", "B", "B", "B", "Zr", "Zr", "B", "B", "B", "B", "B", "B", "B", "B", "B", "B", "B", "B", "B", "B", "B", "B", "B", "B", "B", "B", "B", "B", "B", "B", "Zr", "Zr", "B", "B", "B", "B", "B", "B", "B", "B", "B", "B", "B", "B", "B", "B", "B", "B", "B", "B", "B", "B", "B", "B", "B", "B", "Zr", "Zr"], "cartesian_positions_angstrom": [[5.271, 7.857, -16.536], [1.341, 3.926, -16.538], [6.533, 3.928, -16.527], [2.602, 7.858, -16.527], [7.864, 5.254, -16.436], [3.933, 1.325, -16.437], [3.935, 6.504, -16.437], [7.865, 2.573, -16.438], [2.591, 3.929, -15.323], [6.522, 7.86, -15.321], [1.348, 7.859, -15.314], [5.279, 3.928, -15.314], [3.934, 5.25, -15.164], [7.865, 6.533, -15.187], [3.935, 2.603, -15.187], [7.864, 1.319, -15.165], [0.007, 3.93, -14.391], [3.936, 7.866, -14.391], [2.502, 2.614, -14.072], [2.478, 5.228, -14.072], [6.408, 1.298, -14.072], [6.432, 6.544, -14.071], [5.388, 5.229, -14.068], [1.432, 6.542, -14.067], [1.457, 1.299, -14.069], [5.362, 2.612, -14.067], [1.636, 7.855, -12.616], [5.567, 3.923, -12.616], [2.301, 3.923, -12.618], [6.231, 7.854, -12.618], [-0.004, 3.925, -11.382], [3.926, 7.857, -11.382], [3.931, 3.933, -10.934], [0.0, 7.864, -10.934], [3.93, 1.859, -9.754], [-0.0, 2.071, -9.748], [-0.001, 5.79, -9.754], [3.93, 6.002, -9.749], [5.894, 1.964, -8.301], [1.966, 1.965, -8.301], [5.896, 5.896, -8.301], [1.963, 5.895, -8.301], [5.911, -0.001, -6.966], [5.88, 3.929, -6.967], [1.95, 7.86, -6.967], [1.981, 3.93, -6.966], [0.0, 0.0, -5.61], [7.861, 3.931, -5.61], [3.93, 7.862, -5.61], [3.93, 3.931, -5.61], [0.0, 1.965, -4.171], [0.0, 5.896, -4.171], [3.93, 1.965, -4.171], [3.93, 5.896, -4.171], [5.896, 1.965, -2.731], [5.896, 5.896, -2.731], [1.965, 1.965, -2.731], [1.965, 5.896, -2.731], [5.896, 0.0, -1.39], [5.896, 3.931, -1.39], [1.965, 7.862, -1.39], [1.965, 3.931, -1.39], [0.0, 0.0, -0.048], [7.861, 3.931, -0.048], [3.93, 7.862, -0.048], [3.93, 3.931, -0.048], [0.0, 1.965, 1.39], [0.0, 5.896, 1.39], [3.93, 1.965, 1.39], [3.93, 5.896, 1.39], [5.896, 1.965, 2.83], [5.896, 5.896, 2.83], [1.965, 1.965, 2.83], [1.965, 5.896, 2.83], [5.896, 0.0, 4.172], [5.896, 3.931, 4.172], [1.965, 7.862, 4.172], [1.965, 3.931, 4.172], [0.0, 0.0, 5.513], [7.861, 3.931, 5.513], [3.93, 7.862, 5.513], [3.93, 3.931, 5.513], [0.0, 1.95, 6.962], [0.0, 5.911, 6.962], [3.931, 1.98, 6.962], [3.931, 5.88, 6.962], [5.896, 5.898, 8.387], [5.896, 1.965, 8.388], [1.965, 1.967, 8.387], [1.966, 5.896, 8.387], [2.072, 7.861, 9.747], [6.003, 3.93, 9.748], [5.787, 7.861, 9.75], [1.857, 3.93, 9.75], [0.001, 7.862, 10.804], [3.932, 3.931, 10.804], [7.858, 3.928, 11.325], [3.926, 7.858, 11.325], [0.008, 1.635, 12.582], [0.006, 6.222, 12.582], [3.936, 5.566, 12.583], [3.935, 2.291, 12.581], [2.604, 2.523, 14.169], [6.534, 6.452, 14.168], [1.332, 6.416, 14.172], [2.606, 5.343, 14.173], [5.261, 2.483, 14.17], [1.33, 1.448, 14.174], [6.538, 1.414, 14.171], [5.259, 5.381, 14.174], [0.034, 3.924, 14.49], [3.943, 7.854, 14.49], [1.338, 7.862, 15.252], [5.27, 3.931, 15.25], [2.628, 3.932, 15.292], [6.557, 7.863, 15.29], [0.009, 6.516, 15.392], [3.939, 2.585, 15.392], [0.011, 1.341, 15.388], [3.941, 5.271, 15.39], [2.593, 7.863, 16.525], [6.526, 3.932, 16.522], [1.354, 3.93, 16.556], [5.282, 7.86, 16.551], [0.006, 5.257, 16.599], [0.007, 2.586, 16.612], [3.936, 6.516, 16.613], [3.936, 1.326, 16.598], [6.502, 5.24, 17.779], [2.571, 1.31, 17.78], [6.466, 2.609, 17.767], [2.532, 6.542, 17.769], [1.335, 5.268, 17.789], [5.267, 1.335, 17.786], [1.366, 2.58, 17.778], [5.297, 6.511, 17.776], [0.252, 0.075, 17.634], [4.187, 3.996, 17.632], [1.289, 3.909, 19.01], [5.22, 7.839, 19.007], [-0.008, 5.209, 19.019], [3.923, 1.28, 19.017], [-0.009, 2.576, 18.936], [3.922, 6.507, 18.935], [6.543, 3.912, 19.01], [2.613, 7.844, 19.013], [2.586, 3.913, 20.132], [6.517, 7.843, 20.13], [3.919, 2.568, 20.189], [-0.011, 6.497, 20.192], [3.918, 5.202, 20.088], [-0.014, 1.272, 20.09], [5.25, 3.915, 20.151], [1.319, 7.847, 20.152], [2.613, 5.273, 21.342], [6.54, 1.338, 21.343], [2.52, 2.599, 21.344], [6.45, 6.531, 21.344], [5.222, 5.279, 21.345], [1.29, 1.351, 21.346], [5.314, 2.591, 21.348], [1.387, 6.524, 21.348], [3.92, -0.277, 21.35], [-0.026, 3.653, 21.349], [5.222, 3.908, 22.571], [1.292, 7.84, 22.571], [3.916, 5.216, 22.577], [-0.016, 1.286, 22.577], [3.916, 2.528, 22.474], [-0.014, 6.456, 22.47], [2.613, 3.907, 22.572], [6.544, 7.837, 22.575], [6.52, 3.907, 23.732], [2.59, 7.838, 23.732], [-0.016, 2.583, 23.714], [3.916, 6.513, 23.715], [-0.016, 5.178, 23.62], [3.914, 1.248, 23.622], [1.312, 3.907, 23.736], [5.243, 7.838, 23.739], [6.55, 5.291, 24.904], [2.618, 1.36, 24.904], [6.513, 2.541, 24.926], [2.584, 6.471, 24.925], [1.278, 5.299, 24.902], [5.209, 1.368, 24.903], [1.316, 2.535, 24.923], [5.247, 6.466, 24.925], [0.016, 0.268, 25.054], [3.952, 4.196, 25.053]]}, "structure_relaxed_in_r2scan": {"lattice_angstrom": [[7.861, 0.0, 0.0], [0.0, 7.861, 0.0], [-0.002, 0.008, 42.61]], "species": ["B", "B", "B", "B", "B", "B", "B", "B", "B", "B", "B", "B", "B", "B", "B", "B", "Zr", "Zr", "B", "B", "B", "B", "B", "B", "B", "B", "P", "P", "P", "P", "Ga", "Ga", "Ga", "Ga", "As", "As", "As", "As", "Ga", "Ga", "Ga", "Ga", "P", "P", "P", "P", "Ga", "Ga", "Ga", "Ga", "As", "As", "As", "As", "Ga", "Ga", "Ga", "Ga", "P", "P", "P", "P", "Ga", "Ga", "Ga", "Ga", "As", "As", "As", "As", "Ga", "Ga", "Ga", "Ga", "P", "P", "P", "P", "Ga", "Ga", "Ga", "Ga", "As", "As", "As", "As", "Ga", "Ga", "Ga", "Ga", "P", "P", "P", "P", "Ga", "Ga", "Ga", "Ga", "As", "As", "As", "As", "B", "B", "B", "B", "B", "B", "B", "B", "Zr", "Zr", "B", "B", "B", "B", "B", "B", "B", "B", "B", "B", "B", "B", "B", "B", "B", "B", "B", "B", "B", "B", "B", "B", "B", "B", "Zr", "Zr", "B", "B", "B", "B", "B", "B", "B", "B", "B", "B", "B", "B", "B", "B", "B", "B", "B", "B", "B", "B", "B", "B", "B", "B", "Zr", "Zr", "B", "B", "B", "B", "B", "B", "B", "B", "B", "B", "B", "B", "B", "B", "B", "B", "B", "B", "B", "B", "B", "B", "B", "B", "Zr", "Zr"], "cartesian_positions_angstrom": [[5.28, 7.86, -16.576], [1.35, 3.929, -16.576], [6.51, 3.929, -16.574], [2.579, 7.86, -16.575], [7.86, 5.264, -16.454], [3.929, 1.334, -16.454], [3.929, 6.512, -16.467], [7.86, 2.581, -16.467], [2.587, 3.931, -15.353], [6.517, 7.862, -15.352], [1.34, 7.862, -15.352], [5.271, 3.931, -15.352], [3.929, 5.251, -15.203], [7.86, 6.533, -15.196], [3.93, 2.602, -15.196], [7.86, 1.32, -15.204], [0.001, 3.907, -14.421], [3.93, 7.842, -14.421], [2.475, 2.636, -14.103], [2.495, 5.237, -14.099], [6.426, 1.306, -14.099], [6.405, 6.567, -14.102], [5.364, 5.238, -14.099], [1.454, 6.566, -14.102], [1.434, 1.308, -14.099], [5.385, 2.635, -14.102], [1.64, 7.865, -12.626], [5.571, 3.934, -12.626], [2.289, 3.934, -12.625], [6.219, 7.865, -12.625], [0.0, 3.933, -11.397], [3.93, 7.864, -11.397], [3.93, 3.932, -10.949], [-0.0, 7.863, -10.949], [3.93, 1.864, -9.75], [-0.0, 2.07, -9.751], [-0.0, 5.794, -9.751], [3.93, 6.001, -9.751], [5.895, 1.966, -8.303], [1.965, 1.966, -8.303], [5.895, 5.896, -8.303], [1.965, 5.897, -8.303], [5.912, 0.0, -6.957], [5.879, 3.931, -6.956], [1.949, 7.862, -6.957], [1.982, 3.931, -6.957], [0.0, 0.0, -5.61], [7.861, 3.931, -5.61], [3.93, 7.862, -5.61], [3.93, 3.931, -5.61], [0.0, 1.965, -4.171], [0.0, 5.896, -4.171], [3.93, 1.965, -4.171], [3.93, 5.896, -4.171], [5.896, 1.965, -2.731], [5.896, 5.896, -2.731], [1.965, 1.965, -2.731], [1.965, 5.896, -2.731], [5.896, 0.0, -1.39], [5.896, 3.931, -1.39], [1.965, 7.862, -1.39], [1.965, 3.931, -1.39], [0.0, 0.0, -0.048], [7.861, 3.931, -0.048], [3.93, 7.862, -0.048], [3.93, 3.931, -0.048], [0.0, 1.965, 1.39], [0.0, 5.896, 1.39], [3.93, 1.965, 1.39], [3.93, 5.896, 1.39], [5.896, 1.965, 2.83], [5.896, 5.896, 2.83], [1.965, 1.965, 2.83], [1.965, 5.896, 2.83], [5.896, 0.0, 4.172], [5.896, 3.931, 4.172], [1.965, 7.862, 4.172], [1.965, 3.931, 4.172], [0.0, 0.0, 5.513], [7.861, 3.931, 5.513], [3.93, 7.862, 5.513], [3.93, 3.931, 5.513], [0.0, 1.95, 6.958], [0.0, 5.911, 6.958], [3.931, 1.98, 6.958], [3.931, 5.881, 6.958], [5.896, 5.895, 8.402], [5.896, 1.963, 8.401], [1.966, 1.964, 8.401], [1.966, 5.894, 8.4], [2.065, 7.86, 9.749], [5.995, 3.929, 9.75], [5.798, 7.86, 9.75], [1.867, 3.93, 9.749], [0.002, 7.858, 10.829], [3.931, 3.927, 10.83], [7.862, 3.929, 11.324], [3.931, 7.859, 11.324], [0.001, 1.651, 12.589], [0.001, 6.205, 12.589], [3.93, 5.581, 12.589], [3.93, 2.274, 12.589], [2.609, 2.494, 14.22], [6.541, 6.423, 14.219], [1.321, 6.423, 14.218], [2.612, 5.364, 14.221], [5.25, 2.491, 14.217], [1.32, 1.434, 14.219], [6.543, 1.434, 14.219], [5.249, 5.366, 14.218], [0.004, 3.932, 14.51], [3.916, 7.861, 14.51], [1.328, 7.86, 15.293], [5.261, 3.929, 15.291], [2.603, 3.93, 15.298], [6.531, 7.861, 15.296], [-0.0, 6.511, 15.431], [3.93, 2.58, 15.431], [0.0, 1.34, 15.439], [3.931, 5.271, 15.44], [2.586, 7.861, 16.56], [6.519, 3.93, 16.557], [1.342, 3.93, 16.562], [5.269, 7.861, 16.558], [-0.001, 5.272, 16.654], [-0.002, 2.574, 16.674], [3.928, 6.505, 16.675], [3.93, 1.341, 16.653], [6.491, 5.243, 17.814], [2.561, 1.312, 17.815], [6.463, 2.618, 17.805], [2.532, 6.549, 17.808], [1.363, 5.241, 17.817], [5.294, 1.31, 17.814], [1.393, 2.617, 17.809], [5.324, 6.549, 17.807], [0.021, 0.014, 17.635], [3.955, 3.941, 17.635], [1.303, 3.92, 19.054], [5.234, 7.851, 19.051], [-0.003, 5.216, 19.012], [3.928, 1.286, 19.011], [-0.005, 2.595, 18.951], [3.926, 6.526, 18.951], [6.549, 3.92, 19.046], [2.62, 7.851, 19.048], [2.604, 3.924, 20.169], [6.536, 7.855, 20.167], [3.926, 2.57, 20.193], [-0.005, 6.5, 20.194], [3.926, 5.218, 20.105], [-0.005, 1.288, 20.105], [5.243, 3.922, 20.157], [1.314, 7.853, 20.159], [2.613, 5.283, 21.35], [6.542, 1.351, 21.35], [2.545, 2.576, 21.353], [6.474, 6.508, 21.353], [5.241, 5.276, 21.349], [1.31, 1.347, 21.349], [5.307, 2.583, 21.352], [1.377, 6.513, 21.351], [3.918, -0.06, 21.352], [-0.025, 3.868, 21.352], [5.247, 3.923, 22.559], [1.317, 7.854, 22.557], [3.927, 5.218, 22.578], [-0.004, 1.287, 22.578], [3.927, 2.575, 22.493], [-0.004, 6.505, 22.491], [2.599, 3.925, 22.549], [6.53, 7.855, 22.551], [6.544, 3.923, 23.723], [2.614, 7.854, 23.722], [-0.006, 2.6, 23.685], [3.926, 6.531, 23.685], [-0.005, 5.215, 23.627], [3.926, 1.284, 23.628], [1.306, 3.922, 23.719], [5.237, 7.853, 23.72], [6.564, 5.317, 24.886], [2.633, 1.386, 24.885], [6.526, 2.553, 24.899], [2.596, 6.483, 24.898], [1.289, 5.316, 24.884], [5.22, 1.385, 24.884], [1.326, 2.552, 24.897], [5.257, 6.483, 24.898], [0.001, 0.057, 25.064], [3.935, 3.985, 25.063]]}}], "notes_on_the_results": {"notes": ["in cells 1, 2 and 3 the two interfaces together are rich in the semiconductor's anions, as the search could choose among a face's endings and add atoms; a real contact with fewer to draw on could have another barrier", "the search could add or remove atoms at the chemical potentials given, as if from a reservoir, and the interface energy includes what that gained; had the two crystals been their only source, with pure elements left over or the alloy's proportions shifted, the same cells would give 1.99 J/m², or less if those elements reacted in turn", "along (001) this ordered alloy is a stack of pure planes, and the search tried only three of each face's four endings, so which parent compound's layer meets the contact, and a surplus of up to a plane, may come from that limit or from only a slight preference"]}, "run_times": ["structure search with the learned potential PET-MAD, 3 runs (130 to 226 atoms): 905 to 1,267 s each on 16 vCPUs (AMD EPYC).", "r²SCAN relaxation in our DFT code, 3 runs (130 to 226 atoms): 342 to 1,531 s each on 16 vCPUs (AMD EPYC).", "r²SCAN single point in our DFT code (226 atoms): 1,361 s on 16 vCPUs (AMD EPYC).", "r²SCAN single point in our DFT code, 2 runs (130 to 190 atoms): 302 to 306 s each on 16 vCPUs (Intel Xeon)."]}